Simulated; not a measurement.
{"formula": "Bi2Mo2O9", "space_group": "P2_1/c", "property": "the electronic and static permittivities, Born charges and optical vibrations at Γ", "method": {"name": "the dielectric response, starting from the crystal as relaxed in LDA", "program": "our DFT code", "run_in": "LDA", "as_run": ["Our DFT code calculated the response to a field and the vibrations at Γ by perturbation theory in LDA, for the relaxed crystal. The k-mesh may be coarse for the vibrations. It wasn't refined further, since a small error in their forces would change the static permittivity by under 4%."], "by_quantity": ["birefringence: LDA, of the electrons alone, at long wavelengths; in size", "refractive index: LDA, of the electrons alone, at long wavelengths"], "in_general": "Perturbation theory gives the electronic permittivity and, except in most magnets, the Born charges. Where it can't take the ground state's functional, another stands in. Harmonic vibrations give the ions' part. Against measurements, r²SCAN's electronic permittivity was typically 5% off (HSE06's 2%), at worst 31% high or 66% low, and the top frequency 3%. Across 120 crystals, r²SCAN's static permittivity was typically 4% off below 20, and 21% above. Our DFT code gives the electrons' response and force constants. A repeat uses VASP. Our own scripts take slopes where runs give only forces or Berry phases, impose symmetry and sum rules, find the modes, and apply Gonze and Lee's formulas."}, "notes": ["Our DFT code calculated the response to a field and the vibrations at Γ by perturbation theory in LDA, for the relaxed crystal. The k-mesh may be coarse for the vibrations. It wasn't refined further, since a small error in their forces would change the static permittivity by under 4%."], "structure": {"cell": {"a": 11.655, "b": 10.647, "c": 16.477, "beta": 134.59}, "sites": [["Bi", "4e", 0.0021, 0.1215, 0.244], ["Bi", "4e", 0.3374, 0.6241, 0.2531], ["Bi", "4e", 0.3471, 0.6231, 0.6014], ["Bi", "4e", 0.3497, 0.1217, 0.5972], ["Mo", "4e", 0.0039, 0.6256, 0.9217], ["Mo", "4e", 0.005, 0.6306, 0.5877], ["Mo", "4e", 0.3284, 0.6242, 0.9171], ["Mo", "4e", 0.3363, 0.1329, 0.9189], ["O", "4e", 0.088, 0.2401, 0.6844], ["O", "4e", 0.0898, 0.5078, 0.9021], ["O", "4e", 0.1029, 0.0117, 0.9115], ["O", "4e", 0.1008, 0.7459, 0.698], ["O", "4e", 0.1354, 0.2148, 0.039], ["O", "4e", 0.1486, 0.0468, 0.5976], ["O", "4e", 0.1531, 0.561, 0.5996], ["O", "4e", 0.1683, 0.6934, 0.0585], ["O", "4e", 0.2037, 0.5168, 0.8029], ["O", "4e", 0.2144, 0.2536, 0.9013], ["O", "4e", 0.2177, 0.7451, 0.9118], ["O", "4e", 0.2196, 0.0128, 0.8158], ["O", "4e", 0.433, 0.5409, 0.0437], ["O", "4e", 0.4459, 0.0593, 0.0539], ["O", "4e", 0.4576, 0.6999, 0.9093], ["O", "4e", 0.4568, 0.1917, 0.9007], ["O", "4e", 0.4713, 0.738, 0.7533], ["O", "4e", 0.4726, 0.0066, 0.748]], "relaxed_in": "LDA", "starting_structure": "a measured one from the Crystallography Open Database"}, "values": {"electronic_permittivity": 5.74, "static_permittivity": 26.4, "refractive_index": 2.395, "birefringence": 0.071, "lowest_optical_vibration_at_Γ_in_cm⁻¹": 38, "highest_vibration_at_Γ_without_the_longitudinal_shift_in_cm⁻¹": 912, "highest_vibration_at_Γ_with_the_longitudinal_shift_in_cm⁻¹": 915}, "notes_on_the_results": {"notes": ["Electronic permittivity ε∞, with the ions held: 5.89 along b, and from 5.55 to 5.76 in the plane of a and c, with a mean of 5.74. Well below the gap and above the vibrations, the mean gives a refractive index of 2.395, and the birefringence is 0.071.", "Born charges in e, as means over directions, with their range over an element's sites: Bi +5.04 to +5.99, Mo +5.11 to +5.49, O −2.67 to −1.86.", "Static permittivity, with the ions free and the cell held: 28.1 along b, and from 23.2 to 27.9 in the plane of a and c, with a mean of 26.4. Of the 20.7 that the ions add to the mean, 2.48 comes from the vibration at 107 cm⁻¹ (kinetic energy 43% O, 33% Bi and 24% Mo) and 1.82 from that at 100 cm⁻¹ (39% O, 37% Bi and 23% Mo). The lowest vibration that adds 0.1 or more is at 53 cm⁻¹ (76% Bi, 12% O and 12% Mo), and adds 0.23. The polar vibrations' mean frequency, weighted by what each adds and taken over inverse squares, is 101 cm⁻¹.", "Optical vibrations at Γ, without the longitudinal shift, run from 38 to 912 cm⁻¹, and number 309. The lowest one's kinetic energy is 49% Bi, 30% Mo and 21% O, and the highest one's 86% O and 14% Mo. With the field that a long polar wave brings, the highest frequency in any direction is 915 cm⁻¹."]}, "run_times": {"this_calculation": ["Our DFT code, LDA DFPT Γ-point phonons, permittivity and Born charges with their ground state (104 atoms, 12 k-points, further k-points of its own for the field's response): 29 min on 16 vCPUs (AMD EPYC)."]}}